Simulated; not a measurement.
{"series": "XPS lines: H at one Ga vacancy (at Ga14, a vacancy of Ga) in a stack of amorphous SiO₂ on amorphous InGaZnO₄, by the number of passivating atoms", "what_changes": "the number of passivating atoms. The atom with the hole differs too, as each member says", "about": "These values are gathered from the members' own records, and the series may have further members that aren't given here. A pair of members is compared in the methods that have both. The methods disagree on it if two put it in opposite orders, each by more than any stated margin, and it's otherwise too close to tell if one is within that margin. Signs are counted likewise. A percentage is null where the mean size is within the margin. Agreement between methods doesn't show that they're right.", "quantities": [{"quantity": "the change that the defect makes in an atom's O 1s binding energy, in eV, with the defect in charge +1", "methods_and_checks": ["XPS binding energies by ΔSCF in VASP 6.6.1, with plane waves to 420 eV and PAW potentials, in the screened hybrid HSE06, the meta-GGA r²SCAN and the GGA PBEsol, each self-consistent. A binding energy is the total energy with one core electron taken from one atom, less the ground state's, with the atoms held. The valence electrons relax about the hole. The hole is spherical and has no spin, and the other core electrons are frozen, so there are no multiplets, spin–orbit splittings, satellites or widths. The structures were relaxed beforehand in our DFT code's HSE06. The runs have the one k-point (¼, ¼, ¼). The electron leaves the cell, and the hole's periodic images are removed by this study's own solution of Komsa and Pasquarello's model, with the layers' calculated optical permittivities. That leaves a lone hole at its nearest interface, with the thick layer on each side going on for ever, and with any layer of under 8.5 Å between them as it is. No layer has free carriers. The defect has the lowest form that a search found near its site, from starts that were built by rule or proposed by learned potentials. It's named as it was built, and its bonds show what it became. Only a few of the added and near atoms have a hole. Most near ones were picked for a bond to an added atom or for the largest change of their potential in our DFT code, so they aren't typical. Each charge has the spin that a search for lower electronic states found in our DFT code, and keeps it with the hole. Of the charges that stayed at the defect, those given are up to three that HSE06 has lowest as the Fermi level crosses the upper half of the gap of amorphous InGaZnO₄, with the one at its top, and the neutral one of a bare O vacancy. None under −4 was tried, and those over +4 only for some impurities and added protons. The defect's own images are removed by that model too, with static permittivities, and its cell is lined up with the clean stack at the far atoms. Each binding energy is calculated as a difference from the same line in a gas, and put on an absolute scale by the measured O 1s at 539.9 eV in H₂O (as given in Huang, J. Chem. Theory Comput., 20, 7990, 2024). A shift uses no measured value. The valence edge of amorphous InGaZnO₄ is its bulk's, at the layer's middle in the clean stack, in each functional's own bands, and a crystal's includes spin–orbit coupling. Its distance from this cell's last filled level is our DFT code's, with r²SCAN's for PBEsol. A measurement from the Fermi level is higher by that level's height over the edge. Against measurements, this study's HSE06 values (r²SCAN's at metals) were off on average by 0.32 eV (28.4%) in 55 shifts of atoms at interfaces or defects (with the right sign in 50 of the 51 of 0.3 eV or more), 0.33 eV (12.1%) in 16 shifts between layers (with the right sign in 16 of the 16 of 0.3 eV or more) and 0.42 eV (42% of a typical shift of 1 eV) in 38 lines counted from another element's or from a metal's Fermi level. Our marks are 25% with nine right signs in ten for each of the first two groups, and 0.5 eV for the third. By those, the first misses. Without GeO₂'s values, whose miss led us to change Ge's PAW file, the first group was 0.29 eV (26.6%) off, and the first misses. 49 more measured values have no calculated one. A measured peak's assignment to a bonding is itself often inferred, and some were measured on another shell, as Ga's and Ge's 3d. Of the shifts in the first two groups, O's 12 were 0.50 eV (32.1%) off. As a test of the frozen core, HSE06's shifts between gas molecules were set against all-electron ΔSCF in PySCF: O 1s was, on average over 15 shifts, 0.02 eV (1%) off. Each value is one atom's, in one small model, and atoms of one bonding differ by a few tenths of an eV in a glass. The core is frozen but for the hole."], "members": [{"member": "a vacancy of Ga, with H (built at Ga14), 2.8 Å into the amorphous InGaZnO₄ from interface 1: O130, bonded to the added H, with bonds to two In, one H and one Zn", "note": "With the defect in charge +1, 4 bonds beyond the defect's own atoms have formed or broken, so the changes include a rearrangement of the stack.", "HSE06": 1.37, "r²SCAN": 1.35}, {"member": "a vacancy of Ga, with H (built at Ga14), 2.8 Å into the amorphous InGaZnO₄ from interface 1: O72, 1.8 Å from the defect's centre, with bonds to two Ga", "note": "With the defect in charge +1, 4 bonds beyond the defect's own atoms have formed or broken, so the changes include a rearrangement of the stack.", "HSE06": -1.13, "PBEsol": -1.07}, {"member": "a vacancy of Ga, with 2 H (built at Ga14), 2.1 Å into the amorphous InGaZnO₄ from interface 1: O123, bonded to the added H, with bonds to two In and one H", "note": "With the defect in charge +1, O72 lies 1.4 Å from its own site in the clean stack; Ga5 lies 1.4 Å from its own site in the clean stack; 30 bonds beyond the defect's own atoms have formed or broken, so the changes include a rearrangement of the stack; the far atoms' levels scatter by up to 0.16 eV about the model of its charge (16% of a shift of 1 eV), so the correction and line-up that all its values share are less sure.", "r²SCAN": 1.63}, {"member": "a vacancy of Ga, with 2 H (built at Ga14), 2.1 Å into the amorphous InGaZnO₄ from interface 1: O130, bonded to the added H, with bonds to two In, one H and one Zn", "note": "With the defect in charge +1, O72 lies 1.4 Å from its own site in the clean stack; Ga5 lies 1.4 Å from its own site in the clean stack; 30 bonds beyond the defect's own atoms have formed or broken, so the changes include a rearrangement of the stack; the far atoms' levels scatter by up to 0.16 eV about the model of its charge (16% of a shift of 1 eV), so the correction and line-up that all its values share are less sure.", "HSE06": 1.81, "r²SCAN": 1.78, "PBEsol": 1.59}, {"member": "a vacancy of Ga, with 2 H (built at Ga14), 2.1 Å into the amorphous InGaZnO₄ from interface 1: O72, 3.5 Å from the defect's centre, with bonds to two Ga and one O", "note": "With the defect in charge +1, O72 lies 1.4 Å from its own site in the clean stack; Ga5 lies 1.4 Å from its own site in the clean stack; 30 bonds beyond the defect's own atoms have formed or broken, so the changes include a rearrangement of the stack; the far atoms' levels scatter by up to 0.16 eV about the model of its charge (16% of a shift of 1 eV), so the correction and line-up that all its values share are less sure.", "HSE06": 2.04, "r²SCAN": 1.84}]}, {"quantity": "the change that the defect makes in an atom's O 1s binding energy, in eV, with the defect in charge 0", "methods_and_checks": ["XPS binding energies by ΔSCF in VASP 6.6.1, with plane waves to 420 eV and PAW potentials, in the screened hybrid HSE06, the meta-GGA r²SCAN and the GGA PBEsol, each self-consistent. A binding energy is the total energy with one core electron taken from one atom, less the ground state's, with the atoms held. The valence electrons relax about the hole. The hole is spherical and has no spin, and the other core electrons are frozen, so there are no multiplets, spin–orbit splittings, satellites or widths. The structures were relaxed beforehand in our DFT code's HSE06. The runs have the one k-point (¼, ¼, ¼). The electron leaves the cell, and the hole's periodic images are removed by this study's own solution of Komsa and Pasquarello's model, with the layers' calculated optical permittivities. That leaves a lone hole at its nearest interface, with the thick layer on each side going on for ever, and with any layer of under 8.5 Å between them as it is. No layer has free carriers. The defect has the lowest form that a search found near its site, from starts that were built by rule or proposed by learned potentials. It's named as it was built, and its bonds show what it became. Only a few of the added and near atoms have a hole. Most near ones were picked for a bond to an added atom or for the largest change of their potential in our DFT code, so they aren't typical. Each charge has the spin that a search for lower electronic states found in our DFT code, and keeps it with the hole. Of the charges that stayed at the defect, those given are up to three that HSE06 has lowest as the Fermi level crosses the upper half of the gap of amorphous InGaZnO₄, with the one at its top, and the neutral one of a bare O vacancy. None under −4 was tried, and those over +4 only for some impurities and added protons. The defect's own images are removed by that model too, with static permittivities, and its cell is lined up with the clean stack at the far atoms. Each binding energy is calculated as a difference from the same line in a gas, and put on an absolute scale by the measured O 1s at 539.9 eV in H₂O (as given in Huang, J. Chem. Theory Comput., 20, 7990, 2024). A shift uses no measured value. The valence edge of amorphous InGaZnO₄ is its bulk's, at the layer's middle in the clean stack, in each functional's own bands, and a crystal's includes spin–orbit coupling. Its distance from this cell's last filled level is our DFT code's, with r²SCAN's for PBEsol. A measurement from the Fermi level is higher by that level's height over the edge. Against measurements, this study's HSE06 values (r²SCAN's at metals) were off on average by 0.32 eV (28.4%) in 55 shifts of atoms at interfaces or defects (with the right sign in 50 of the 51 of 0.3 eV or more), 0.33 eV (12.1%) in 16 shifts between layers (with the right sign in 16 of the 16 of 0.3 eV or more) and 0.42 eV (42% of a typical shift of 1 eV) in 38 lines counted from another element's or from a metal's Fermi level. Our marks are 25% with nine right signs in ten for each of the first two groups, and 0.5 eV for the third. By those, the first misses. Without GeO₂'s values, whose miss led us to change Ge's PAW file, the first group was 0.29 eV (26.6%) off, and the first misses. 49 more measured values have no calculated one. A measured peak's assignment to a bonding is itself often inferred, and some were measured on another shell, as Ga's and Ge's 3d. Of the shifts in the first two groups, O's 12 were 0.50 eV (32.1%) off. As a test of the frozen core, HSE06's shifts between gas molecules were set against all-electron ΔSCF in PySCF: O 1s was, on average over 15 shifts, 0.02 eV (1%) off. Each value is one atom's, in one small model, and atoms of one bonding differ by a few tenths of an eV in a glass. The core is frozen but for the hole."], "members": [{"member": "a vacancy of Ga, with H (built at Ga14), 2.8 Å into the amorphous InGaZnO₄ from interface 1: O130, bonded to the added H, with bonds to two In, one H and one Zn", "note": "With the defect in charge 0, 10 bonds beyond the defect's own atoms have formed or broken, so the changes include a rearrangement of the stack."}, {"member": "a vacancy of Ga, with H (built at Ga14), 2.8 Å into the amorphous InGaZnO₄ from interface 1: O72, 1.9 Å from the defect's centre, with bonds to two Ga and one In", "note": "With the defect in charge 0, 10 bonds beyond the defect's own atoms have formed or broken, so the changes include a rearrangement of the stack."}, {"member": "a vacancy of Ga, with 3 H (built at Ga14), 3.0 Å into the amorphous InGaZnO₄ from interface 1: O123, bonded to the added H, with bonds to two In and one H", "note": "With the defect in charge 0, Ga5 lies 1.5 Å from its own site in the clean stack; 35 bonds beyond the defect's own atoms have formed or broken, so the changes include a rearrangement of the stack."}, {"member": "a vacancy of Ga, with 3 H (built at Ga14), 3.0 Å into the amorphous InGaZnO₄ from interface 1: O130, bonded to the added H, with bonds to two In, one H and one Zn", "note": "With the defect in charge 0, Ga5 lies 1.5 Å from its own site in the clean stack; 35 bonds beyond the defect's own atoms have formed or broken, so the changes include a rearrangement of the stack."}, {"member": "a vacancy of Ga, with 3 H (built at Ga14), 3.0 Å into the amorphous InGaZnO₄ from interface 1: O72, bonded to the added H, with bonds to two Ga and one H", "note": "With the defect in charge 0, Ga5 lies 1.5 Å from its own site in the clean stack; 35 bonds beyond the defect's own atoms have formed or broken, so the changes include a rearrangement of the stack.", "HSE06": -0.08, "r²SCAN": -0.06, "PBEsol": -0.1}]}]}